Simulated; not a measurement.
{"formula": "NbCr2", "space_group": "Fd-3m", "property": "relaxed structure and formation energy", "method": {"name": "r²SCAN", "program": "dft", "known_error": "On alloys and other crystals with few anions or none in our tests, it missed measured formation enthalpies by 0.05 eV per atom and volumes by 1.5% on average."}, "notes": ["A learned potential took the relaxation's first steps, and DFT finished it. No distortion of lower symmetry was looked for, except any that an order of spins or orbitals brings, so the crystal may be unstable against one.", "The hull is built from a list of measured and predicted phases of these elements, in the same method. Most of those were relaxed by a learned potential and then loosely by DFT, which in a few left the potential's cell as it was.", "In our tests the cohesive energies of 22 transition metals missed by 0.4 eV per atom on average, and a compound carries its elements' errors in proportion.", "The states at the Fermi level are averaged over about 0.1 eV.", "The formation energy is relative to bcc Nb and antiferromagnetic bcc Cr.", "r²SCAN puts the magnetic metals Cr, Fe and Co too low in energy beside many of their compounds, so one that has been made can seem unstable, most of all where that element is among its competing phases. In our tests, the formation energies of CoSb, Co₂P, Zr₂Co, HfCo₂, FeGe, FeSi and Cr₃Si lay about 0.1 to 0.2 eV per atom above measured ones, but those of Pt's alloys with Cr or Fe (CrPt₃, FePt, FePt₃ and Fe₃Pt) lay about as far below."], "structure": {"origin_choice": 2, "cell": {"a": 6.914}, "sites": [["Nb", "8a", 0.125, 0.125, 0.125], ["Cr", "16d", 0.5, 0.5, 0.5]], "relaxed_in": "r²SCAN", "before_relaxation": {"source": "a measured one from the Crystallography Open Database", "space_group": "Fd-3m", "origin_choice": 2, "cell": {"a": 6.974}, "sites": [["Nb", "8a", 0.125, 0.125, 0.125], ["Cr", "16d", 0.5, 0.5, 0.5]]}}, "values": {"formation_energy_eV_per_atom": 0.151, "energy_above_hull_meV_per_atom": 151, "cohesive_energy_eV_per_atom": 4.32, "band_gap_eV": 0.0, "states_at_fermi_level_per_eV_per_atom": 0.99, "unenhanced_sommerfeld_coefficient_mJ_per_K2_per_mol_of_atoms": 2.33, "density_g_per_cm3": 7.92, "volume_Å3_per_atom": 13.77, "magnetic_order": "none", "dimensions_of_bonding": 3, "is_polar": false, "nearest_neighbours_Å": {"Cr–Cr": 2.44, "Nb–Cr": 2.87}, "neighbours": {"Nb": "12 Cr at 2.87 Å and 4 Nb at 2.99 Å", "Cr": "6 Cr at 2.44 Å and 6 Nb at 2.87 Å [icosahedron]"}, "lowest_mixture_of_other_formulas": [{"formula": "Cr", "share_of_atoms": 0.667}, {"formula": "Nb", "share_of_atoms": 0.333}], "energy_above_that_mixture_meV_per_atom": 151}, "measured": ["Measured at an unlisted temperature: a = 6.974 Å (Izvestiya Akademii Nauk SSSR, Neorganicheskie Materialy 1, 2205, 1965; COD 1524739). The relaxed volume is 2.6% smaller.", "The measured bulk modulus is 229.4 GPa (quoted by Díaz-Choque et al., arXiv:2605.26868, 2026).", "The measured isotropic shear modulus is 79.6 GPa (quoted by Díaz-Choque et al., arXiv:2605.26868, 2026).", "The measured isotropic Young's modulus is 214.1 GPa (quoted by Díaz-Choque et al., arXiv:2605.26868, 2026).", "The measured isotropic Poisson's ratio is 0.34 (quoted by Díaz-Choque et al., arXiv:2605.26868, 2026).", "The measured Debye temperature is 454 K (quoted by Díaz-Choque et al., arXiv:2605.26868, 2026).", "Measured: density 7.7 g/cm³.", "Measured: density 7.7 g/cm³ (C15, 298 K).", "Measured: formation enthalpy -20.9 kJ/mol (cubic, 298 K).", "Measured: formation enthalpy -8.701 kJ/mol (drop solution calorimetry).", "Measured: formation enthalpy -5 kcal/mol (298 K).", "Measured: volume 14.13 Å³/atom (diffraction)."], "notes_on_the_results": {"notes": ["Another structure of this formula, one from the Materials Project in space group P6_3/mmc, lies 7 meV per atom above the crystal.", "The relaxed crystal is itself among the listed phases, one from the Materials Project, and the Materials Project or the COD lists a sample in its space group.", "No lower state came from starting with parallel or opposed spins."]}, "run_times": {"relaxation_and_ground_state": ["r²SCAN single point, 19 runs: from 2 s (6 atoms, 432 k-points, light settings) to 70 s (12 atoms, 216 k-points, spin-polarised, light settings) on 4 vCPUs (AMD EPYC), summing to 8.3 min.", "r²SCAN relaxation (6 atoms, 8×8×8 k-mesh, 4 steps): 9 s on 4 vCPUs (AMD EPYC).", "r²SCAN relaxation, 4 runs (12 atoms, spin-polarised): from 43 s (242 k-points, 8 steps) to 91 s (192 k-points, 10 steps) on 16 vCPUs (AMD EPYC), summing to 4.6 min.", "r²SCAN single point with band energies (6 atoms, 8×8×8 k-mesh, bands at 108 k-points): 5 s on 4 vCPUs (AMD EPYC).", "Together these used 1.8 vCPU-hours."]}}